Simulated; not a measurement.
{"formula": "C17H10F6N2NiOS2", "space_group": "P-1", "property": "electric field gradients and quadrupole couplings", "method": {"name": "r²SCAN+rVV10", "program": "our DFT code", "known_error": "In our tests on 74 crystals, 83 quadrupole couplings of various elements lay typically 10% from the measured ones, and within 25% four times in five, though small ones can be far off."}, "notes": ["The gradients are for atoms at rest. Vzz is the tensor's principal value of largest size. A coupling is the size of eQVzz/h, for the isotope's tabulated quadrupole moment Q (Stone, IAEA, INDC(NDS)-0833, 2021). A site's number counts its element's sites in the structure's order.", "The gradient at Ni is less sure than the known error says. In our repeats of gradients over 0.3 × 10²¹ V/m² that passed our other checks, our DFT code's and VASP's sizes differed by over a quarter at 17 of 48 sites of Ni and 12 of 44 of Ir, against 4% of all others.", "Our tests had no ²H, and no ¹⁴N in a molecule. Where water or a CH₃, NH₃ or NH₄ group turns, a measured coupling is an average, and can be far smaller."], "caution": "The crystal's structure or ground state is in some doubt; see the notes after the results.", "values": {"sites": {"N1": {"Vzz_1e21_V_per_m2": 2.77, "asymmetry": 0.64, "Vzz_axis": "at 34° to the line to its nearest atom, an H", "isotope": "14N", "quadrupole_coupling_size_MHz": 1.37, "highest_NQR_line_MHz": 1.25}, "N2": {"Vzz_1e21_V_per_m2": -2.8, "asymmetry": 0.23, "Vzz_axis": "at 46° to the line to its nearest atom, an H", "isotope": "14N", "quadrupole_coupling_size_MHz": 1.38, "highest_NQR_line_MHz": 1.12}, "H1": {"Vzz_1e21_V_per_m2": 2.87, "asymmetry": 0.06, "isotope": "2H", "quadrupole_coupling_size_MHz": 0.198, "highest_NQR_line_MHz": 0.152}, "H2": {"Vzz_1e21_V_per_m2": 3.57, "asymmetry": 0.08, "isotope": "2H", "quadrupole_coupling_size_MHz": 0.247, "highest_NQR_line_MHz": 0.19}, "H3": {"Vzz_1e21_V_per_m2": 2.85, "asymmetry": 0.05, "isotope": "2H", "quadrupole_coupling_size_MHz": 0.197, "highest_NQR_line_MHz": 0.15}, "H4": {"Vzz_1e21_V_per_m2": 2.86, "asymmetry": 0.05, "isotope": "2H", "quadrupole_coupling_size_MHz": 0.198, "highest_NQR_line_MHz": 0.151}, "H5": {"Vzz_1e21_V_per_m2": 2.87, "asymmetry": 0.05, "isotope": "2H", "quadrupole_coupling_size_MHz": 0.198, "highest_NQR_line_MHz": 0.151}, "H6": {"Vzz_1e21_V_per_m2": 3.12, "asymmetry": 0.09, "isotope": "2H", "quadrupole_coupling_size_MHz": 0.216, "highest_NQR_line_MHz": 0.167}, "H7": {"Vzz_1e21_V_per_m2": 2.85, "asymmetry": 0.06, "isotope": "2H", "quadrupole_coupling_size_MHz": 0.197, "highest_NQR_line_MHz": 0.15}, "H8": {"Vzz_1e21_V_per_m2": 2.86, "asymmetry": 0.07, "isotope": "2H", "quadrupole_coupling_size_MHz": 0.198, "highest_NQR_line_MHz": 0.152}, "H9": {"Vzz_1e21_V_per_m2": 2.93, "asymmetry": 0.05, "isotope": "2H", "quadrupole_coupling_size_MHz": 0.202, "highest_NQR_line_MHz": 0.154}, "H10": {"Vzz_1e21_V_per_m2": 2.85, "asymmetry": 0.06, "isotope": "2H", "quadrupole_coupling_size_MHz": 0.197, "highest_NQR_line_MHz": 0.15}, "Ni": {"Vzz_1e21_V_per_m2": 10.0, "asymmetry": 0.54, "isotope": "61Ni", "quadrupole_coupling_size_MHz": 39.4, "highest_NQR_line_MHz": 20.6}, "C1": {"Vzz_1e21_V_per_m2": 3.07, "asymmetry": 0.07}, "C2": {"Vzz_1e21_V_per_m2": 3.1, "asymmetry": 0.05}, "C3": {"Vzz_1e21_V_per_m2": 3.45, "asymmetry": 0.14}, "C4": {"Vzz_1e21_V_per_m2": 3.54, "asymmetry": 0.04}, "C5": {"Vzz_1e21_V_per_m2": 3.26, "asymmetry": 0.13}, "C6": {"Vzz_1e21_V_per_m2": 2.3, "asymmetry": 0.48}, "C7": {"Vzz_1e21_V_per_m2": 2.92, "asymmetry": 0.67}, "C8": {"Vzz_1e21_V_per_m2": 2.63, "asymmetry": 0.69}, "C9": {"Vzz_1e21_V_per_m2": 2.33, "asymmetry": 0.45}, "C10": {"Vzz_1e21_V_per_m2": -0.99, "asymmetry": 0.37}, "C11": {"Vzz_1e21_V_per_m2": 4.6, "asymmetry": 0.2}, "C12": {"Vzz_1e21_V_per_m2": -0.99, "asymmetry": 0.59}, "C13": {"Vzz_1e21_V_per_m2": -3.66, "asymmetry": 0.03}, "C14": {"Vzz_1e21_V_per_m2": 3.05, "asymmetry": 0.26}, "C15": {"Vzz_1e21_V_per_m2": 3.21, "asymmetry": 0.33}, "C16": {"Vzz_1e21_V_per_m2": -3.7, "asymmetry": 0.04}, "C17": {"Vzz_1e21_V_per_m2": 2.33, "asymmetry": 0.37}, "O": {"Vzz_1e21_V_per_m2": -17.7, "asymmetry": 0.12, "isotope": "17O", "quadrupole_coupling_size_MHz": 10.9, "highest_NQR_line_MHz": 3.27}, "S1": {"Vzz_1e21_V_per_m2": 14.9, "asymmetry": 0.14, "isotope": "33S", "quadrupole_coupling_size_MHz": 24.9, "highest_NQR_line_MHz": 12.5}, "S2": {"Vzz_1e21_V_per_m2": 15.1, "asymmetry": 0.25, "isotope": "33S", "quadrupole_coupling_size_MHz": 25.3, "highest_NQR_line_MHz": 12.8}, "F1": {"Vzz_1e21_V_per_m2": 27.6, "asymmetry": 0.05}, "F2": {"Vzz_1e21_V_per_m2": 27.6, "asymmetry": 0.04}, "F3": {"Vzz_1e21_V_per_m2": 27.4, "asymmetry": 0.03}, "F4": {"Vzz_1e21_V_per_m2": 27.4, "asymmetry": 0.03}, "F5": {"Vzz_1e21_V_per_m2": 27.4, "asymmetry": 0.05}, "F6": {"Vzz_1e21_V_per_m2": 27.4, "asymmetry": 0.03}}}, "structure": {"cell": {"a": 7.791, "b": 9.162, "c": 12.97, "alpha": 78.25, "beta": 78.52, "gamma": 72.73}, "sites": [["N", "2i", 0.0344, 0.2086, 0.4555], ["N", "2i", 0.155, 0.3422, 0.5602], ["H", "2i", -0.0064, 0.0498, 0.8739], ["H", "2i", -0.0215, 0.1534, 0.4159], ["H", "2i", 0.0727, 0.503, 0.8441], ["H", "2i", 0.1741, 0.3694, 0.0243], ["H", "2i", 0.2132, 0.0954, 0.0093], ["H", "2i", 0.1976, 0.3979, 0.6069], ["H", "2i", 0.2374, 0.9235, 0.7433], ["H", "2i", 0.2247, 0.1623, 0.2541], ["H", "2i", 0.4752, 0.4154, 0.4759], ["H", "2i", 0.4944, 0.7582, 0.8134], ["Ni", "2i", 0.0455, 0.7323, 0.4104], ["C", "2i", 0.0111, 0.9297, 0.8684], ["C", "2i", 0.0827, 0.306, 0.0744], ["C", "2i", 0.0552, 0.622, 0.8522], ["C", "2i", 0.1047, 0.1521, 0.066], ["C", "2i", 0.15, 0.8579, 0.7952], ["C", "2i", 0.1741, 0.7028, 0.7871], ["C", "2i", 0.186, 0.243, 0.4053], ["C", "2i", 0.2571, 0.3197, 0.4675], ["C", "2i", 0.2795, 0.2155, 0.3026], ["C", "2i", 0.2996, 0.713, 0.2025], ["C", "2i", 0.3172, 0.6223, 0.7083], ["C", "2i", 0.3743, 0.7866, 0.2566], ["C", "2i", 0.3753, 0.6722, 0.0928], ["C", "2i", 0.4205, 0.362, 0.4277], ["C", "2i", 0.4366, 0.2591, 0.2661], ["C", "2i", 0.4598, 0.1562, 0.7878], ["C", "2i", 0.489, 0.6695, 0.671], ["O", "2i", 0.294, 0.5169, 0.6718], ["S", "2i", 0.107, 0.6583, 0.2625], ["S", "2i", 0.27, 0.8226, 0.3821], ["F", "2i", 0.252, 0.637, 0.0502], ["F", "2i", 0.3281, 0.2569, 0.8417], ["F", "2i", 0.3869, 0.1289, 0.7105], ["F", "2i", 0.4274, 0.7885, 0.0243], ["F", "2i", 0.4781, 0.4517, 0.9062], ["F", "2i", 0.4975, 0.0218, 0.8563]], "relaxed_in": "r²SCAN+rVV10", "starting_structure": "a measured one from the Crystallography Open Database"}, "ground_state": {"method": "r²SCAN+rVV10", "program": "our DFT code", "energy_above_hull_meV_per_atom": 311, "magnetic_order": "none"}, "notes_on_the_results": {"notes": ["By Löwdin's projections, N1's p orbital along the axis of Vzz holds 1.24 electrons, and the two across it 1.44 each on average; N2's p orbital along the axis of Vzz holds 1.49 electrons, and the two across it 1.31 each on average. These counts move charge from anions to cations, so they compare only between sites with like neighbours, and to about 0.03 electron. In our tests such counts followed large changes of a gradient, but not always those of about 10%.", "The remaining notes are on the crystal's structure and ground state.", "Its volume ends 7% smaller than in the measured structure from which it began. The calculation leaves out thermal and zero-point expansion.", "In our tests on crystals of molecules, so narrow a gap in r²SCAN+rVV10 was typically 40 to 50% narrower than HSE06's."]}, "run_times": {"this_property": ["Our DFT code, r²SCAN+rVV10 single point with electric field gradients (78 atoms, 60 k-points): 86 s on 16 vCPUs (Intel Xeon).", "Our DFT code, r²SCAN+rVV10 single point (78 atoms, 60 k-points): 44 s on 16 vCPUs (AMD EPYC).", "Together these used 35 vCPU-minutes."]}}